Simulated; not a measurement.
{"formula": "Eu2Os2Si2B", "space_group": "C2/m", "property": "plasma frequency and Fermi velocity", "method": {"name": "r²SCAN", "program": "The DFT code and BoltzTraP2 26.3.1", "known_error": "In our tests on 28 metals, its plasma frequencies missed the measured ones by 13% in the median and were mostly too high, most of all in the magnets Fe and FeSn, at 1.7 and 2.6 times the measured."}, "notes": ["BoltzTraP2 interpolated the bands from 1584 irreducible k-points. The sums over the Fermi surface are at 300 K, without spin–orbit coupling. The plasma frequency is Drude's, unscreened. All electrons are taken to have one mean free path λ, which isn't calculated. Correlations that make electrons heavier are left out.", "These are the figures of the magnetic order that is given, and can change much with that order.", "The remaining notes are on the crystal's structure and ground state.", "r²SCAN puts Eu's filled 4f levels too high, which narrows the gap of a compound of divalent Eu or closes it, and its volume can be 5% too small. It also binds trivalent Eu too weakly, by about 0.6 eV for each Eu atom beyond its usual error, in our test against measurement.", "r²SCAN can choose the wrong magnetic order in a metal."], "caution": "The crystal's structure or ground state is in some doubt; see the notes after the results.", "structure": {"cell": {"a": 11.24, "b": 4.21, "c": 7.29, "beta": 130.44}, "sites": [["Eu", "4i", 0.4304, 0, 0.1701], ["Os", "4i", 0.2091, 0, 0.3228], ["Si", "4i", 0.1673, 0, 0.6061], ["B", "2a", 0, 0, 0]], "relaxed_in": "r²SCAN", "starting_structure": "a guess, made by putting other elements into another crystal's structure, and relaxing or resizing it with learned potentials"}, "values": {"plasma_frequency_eV": 2.11, "rms_fermi_velocity_1e5_m_per_s": 1.86, "resistivity_times_mean_free_path_1e-16_ohm_m2": 22.9, "lowest_plasma_frequency_eV": 1.58, "highest_plasma_frequency_eV": 2.63, "resistivity_times_mean_free_path_along_best_axis_1e-16_ohm_m2": 15.3, "resistivity_times_mean_free_path_along_worst_axis_1e-16_ohm_m2": 39.9}, "ground_state": {"method": "r²SCAN", "program": "dft", "energy_above_hull_meV_per_atom": 0, "magnetic_order": "antiferromagnetic", "kind_of_order_is_decided_in_this_method": false}, "notes_on_the_results": {"notes": ["The plasma frequency is 2.63 eV along b, 1.98 at 21° from the normal to the ab plane and 1.58 at 2° from [10−1], with a root mean square of 2.11. On their own k-mesh, these sums have 0.92 states per eV and atom at the Fermi level.", "The resistivity times λ is 15.3 × 10⁻¹⁶ Ω m² along b, 24.8 at 25° from the normal to the bc plane and 39.9 at 6° from [10−1], with a harmonic mean of 22.9.", "The remaining notes are on the crystal's structure and ground state.", "The magnetic order is undecided, since the lowest states are too close to rank with confidence.", "Spin–orbit coupling takes the ground state's density of states at the Fermi level from 0.93 to 1.15 per eV per atom. So large a change may come from a sharp peak, and is then unreliable."]}, "run_times": {"this_property": ["r²SCAN single point with band energies, 11 runs (14 atoms, 360 k-points, spin-polarised): from 19 s (bands at 84 k-points) to 37 s (bands at 320 k-points) on 16 vCPUs (AMD EPYC), summing to 5.3 min.", "BoltzTraP2, band interpolation and Boltzmann transport, 4 runs (14 atoms, 34 bands): from 5 s (84 irreducible k-points) to 17 s (1,584 irreducible k-points) on 4 vCPUs (AMD EPYC), summing to 36 s.", "Together these used 87 vCPU-minutes."]}}